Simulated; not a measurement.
{"material": "amorphous SiO₂/largely crystalline HfO₂ with an oxide layer of 50% Lu and 50% Pm", "family": "dipole layers between amorphous silica and largely crystalline hafnia", "design": {"dopant": "Lu", "codopant": "Pm", "share": 50}, "added_cations_1e14_per_cm2": {"Lu": 3.63, "Pm": 3.63}, "method": "Learned potentials made this structure. NEP89 quenched the two films, and PET-MAD relaxed them, and then, with every mass set to 25 u, melted the middle of the stack at 5000 K, held it at 3200 K for 4.5 ps, cooled it to 1400 K in 9 ps and then to 100 K, and relaxed it. r²SCAN in our DFT code at 500 eV (PAW, Γ point, dipole correction) then relaxed it for up to 12 steps, towards 0.12 eV/Å. Atoms tagged 0 stayed where the potentials put them, and those tagged 2 moved as one body. The undoped stacks' and crystalline oxides' values were calculated beforehand in our DFT code, with the same PAW files. A threshold shift is the vacuum step of a blank, which is the same stack with a layer of HfO₂, less this stack's. The learned potential is poor for open 4f shells, so it melted La in place of Pm, and only the DFT relaxation tells the two apart. There Pm is trivalent, with its 4f electrons held in the core, so their levels are left out of the gap.", "check_against_measurements": "This method missed its check: for six elements, differences between mean shifts were 0.32 V off, where 0.25 was allowed and predicting no change gives 0.44. That supports a large change's direction, and not its size. The other quantities are unchecked. No measured shift was compared for Lu. No measured shift was compared for Pm.", "limits": "There is no silicon channel, gate metal or fixed charge, and the layer was put at the interface by hand. The potentials have no explicit long-range electrostatics. PET-MAD's energies favour large dipoles more than r²SCAN's do, so it probably exaggerates differences between layers. The slab's free faces can set its gap. The melt's height is fixed by an assumed volume for each oxide, which the added thickness mostly repeats.", "note": "This is one small glass. Its step scatters from glass to glass by 0.6 to 1.2 V, depending on the layer, so only the mean of many is a prediction. A state's shares are as our DFT code divides it among the atoms, and another division would give other shares.", "caution": "Some of these results are doubtful; see the notes after them.", "zero_of_the_shifts": "The blank only adds HfO₂ to HfO₂, which should shift nothing, yet its vacuum step lies 0.26 ± 0.05 V from that of the stack with no layer, for an unknown cause. So the zero of these shifts is unsure by about that much, and those from the blank were mostly more negative than the measured ones.", "threshold_shift_of_all_cells_V": {"mean": -0.48, "standard_error": 0.073, "cells": 127, "mean_from_the_stack_with_no_layer": -0.215}, "r2SCAN": {"vacuum_step_hafnia_less_silica_eV": -1.15, "slab_gap_eV": 4.272, "highest_filled_state_shares": {"O": 0.88, "Si": 0.0, "Hf": 0.01, "Pm": 0.03, "Lu": 0.07}, "lowest_empty_state_shares": {"O": 0.52, "Si": 0.03, "Hf": 0.36, "Pm": 0.06, "Lu": 0.03}, "threshold_shift_V": -0.708, "largest_force_left_eV_per_angstrom": 0.313, "dopants": {"Lu": {"effective_coordination_number": 4.57, "oxygen_bond_angstrom": 2.161, "share_of_its_oxygens_on_Si": 0.5, "share_of_its_oxygens_on_Hf": 0.44}, "Pm": {"effective_coordination_number": 4.57, "oxygen_bond_angstrom": 2.32, "share_of_its_oxygens_on_Si": 0.33, "share_of_its_oxygens_on_Hf": 0.67}}, "Si_O_Si_bridges": 41, "oxygens_on_one_Si": 13, "O_O_bonds": 0}, "structure_from_the_learned_potentials": {"cell_angstrom": [10.5, 10.5, 29.0], "elements": "O O Si O Si O O O O O Si Si O O O O O O O Si O O Si O O O O O Si O O O O Si O Si O Si O O Si O O O Si O O O Si O Si Si Si Si Si O O O O O O O O O Si Si Si Si O Si O Si Hf O O O Hf Hf O O O O O O Hf Hf O O O O O O O O O O O O O O O Hf Hf O O Hf Hf O O Hf Hf O O O Hf O O Hf Hf Hf O Hf O O O O O Hf O O Hf Hf O Hf O O O O Hf Hf O O Hf Hf O O O O Pm Lu O Lu O O O Pm Lu Pm O O Pm O O Lu", "tags": "00010011011110000011101100110101000001010110010010111111110011111000000011221221212122212111122122222211211112222122112211212112221121111212111211111111111111111111", "positions_angstrom": [[3.497, 2.172, 6.184], [4.709, 10.22, 8.511], [0.591, 2.062, 8.546], [7.345, 2.514, 8.881], [2.102, 1.363, 6.194], [1.678, 7.81, 5.086], [0.883, 1.867, 10.116], [7.706, 4.482, 14.463], [9.574, 1.588, 8.202], [8.33, 0.889, 10.607], [7.129, 3.951, 9.518], [9.68, 5.162, 11.054], [5.823, 3.906, 10.479], [1.025, 2.388, 5.528], [9.637, 4.157, 6.277], [4.038, 8.484, 5.738], [7.383, 0.137, 8.153], [5.687, 0.768, 6.344], [5.139, 8.28, 10.348], [5.464, 5.253, 11.28], [9.557, 6.66, 10.492], [10.448, 8.305, 8.819], [4.344, 1.029, 9.363], [8.546, 4.314, 10.232], [1.365, 6.654, 7.466], [8.922, 6.267, 7.897], [7.749, 8.128, 9.446], [2.427, 7.852, 9.762], [2.509, 8.99, 5.844], [7.152, 8.605, 12.047], [2.26, 10.498, 5.319], [3.772, 0.924, 10.766], [4.19, 7.248, 8.115], [8.236, 1.189, 9.021], [9.948, 6.637, 5.551], [6.011, 10.142, 7.485], [7.526, 5.428, 5.857], [3.988, 7.308, 9.714], [5.747, 3.474, 6.258], [2.557, 6.096, 13.812], [4.978, 2.168, 6.798], [9.327, 6.454, 15.1], [0.678, 4.647, 11.011], [4.911, 2.234, 8.441], [9.001, 5.64, 6.405], [6.665, 6.281, 10.942], [5.216, 6.1, 6.219], [1.629, 1.094, 7.742], [0.992, 1.596, 11.739], [0.963, 3.523, 7.906], [2.879, 5.821, 15.388], [9.146, 7.348, 9.105], [6.732, 7.894, 10.722], [6.614, 3.696, 13.492], [9.209, 5.068, 14.29], [4.095, 5.961, 10.671], [1.433, 6.144, 16.207], [1.966, 2.558, 12.573], [6.573, 4.87, 8.311], [2.074, 9.091, 7.397], [5.976, 5.194, 18.099], [8.008, 0.617, 13.288], [1.215, 0.059, 12.174], [7.475, 2.922, 12.328], [8.394, 1.594, 12.091], [6.244, 4.941, 6.704], [4.938, 7.596, 6.746], [1.471, 7.997, 8.392], [6.199, 8.6, 7.019], [1.042, 6.544, 5.867], [1.518, 5.007, 5.584], [0.704, 3.779, 6.303], [9.593, 9.147, 19.727], [4.472, 2.642, 20.041], [6.176, 6.511, 22.099], [9.676, 3.988, 21.909], [6.21, 3.893, 19.629], [7.925, 5.396, 22.391], [7.921, 9.275, 23.845], [7.9, 10.377, 20.252], [6.176, 3.987, 21.907], [7.91, 5.094, 20.258], [2.675, 6.511, 22.1], [0.582, 1.858, 16.701], [4.425, 5.397, 22.391], [0.924, 0.148, 22.377], [7.928, 6.836, 23.911], [10.45, 4.063, 14.711], [9.674, 1.268, 22.091], [2.592, 5.055, 18.281], [10.206, 7.845, 17.541], [9.68, 0.141, 18.332], [4.406, 5.128, 20.199], [4.423, 9.276, 23.849], [4.425, 6.835, 23.914], [0.922, 5.225, 20.265], [6.172, 9.239, 21.895], [4.423, 4.022, 23.86], [9.675, 6.514, 22.089], [4.423, 1.58, 23.906], [9.675, 9.242, 21.893], [6.176, 7.986, 23.481], [4.339, 6.414, 18.526], [4.336, 0.944, 16.517], [2.675, 9.237, 21.895], [0.228, 7.932, 15.602], [9.626, 4.057, 19.795], [0.757, 2.703, 19.661], [5.95, 2.507, 18.012], [0.924, 5.396, 22.39], [9.675, 7.984, 23.476], [0.926, 4.022, 23.862], [0.924, 1.58, 23.908], [8.135, 2.736, 19.343], [2.675, 7.985, 23.482], [2.674, 1.263, 22.089], [4.666, 9.537, 13.868], [4.409, 1.141, 18.605], [9.675, 2.73, 23.489], [6.174, 2.729, 23.487], [0.79, 7.908, 19.944], [1.072, 1.083, 18.49], [7.924, 4.022, 23.863], [1.938, 8.793, 14.95], [2.673, 3.987, 21.906], [4.393, 10.345, 20.239], [7.97, 8.016, 19.271], [4.423, 0.147, 22.375], [0.92, 6.835, 23.911], [6.174, 1.263, 22.093], [7.767, 1.116, 18.195], [2.715, 3.734, 19.817], [7.924, 1.58, 23.909], [2.661, 8.96, 19.836], [0.969, 10.412, 20.249], [10.146, 4.909, 18.008], [9.475, 9.292, 15.042], [0.923, 9.275, 23.848], [0.994, 6.488, 18.501], [7.924, 0.15, 22.376], [8.097, 1.389, 16.338], [4.39, 7.797, 20.118], [6.162, 8.958, 19.756], [2.675, 2.729, 23.485], [6.603, 8.374, 15.623], [5.578, 4.819, 12.834], [9.46, 5.287, 12.693], [2.991, 4.15, 15.538], [4.281, 9.063, 16.157], [1.141, 3.881, 16.684], [4.096, 6.518, 16.182], [4.759, 2.9, 16.129], [2.765, 2.447, 18.162], [9.955, 2.021, 12.334], [5.779, 2.729, 14.408], [9.781, 1.02, 14.945], [6.827, 9.452, 13.867], [2.812, 9.135, 12.763], [2.69, 10.315, 18.288], [2.674, 7.659, 18.213], [7.568, 7.003, 17.052], [6.125, 10.411, 18.323], [5.617, 7.9, 18.011], [1.388, 4.464, 12.964]]}, "structure_after_r2SCAN": {"cell_angstrom": [10.5, 10.5, 29.0], "elements": "O O Si O Si O O O O O Si Si O O O O O O O Si O O Si O O O O O Si O O O O Si O Si O Si O O Si O O O Si O O O Si O Si Si Si Si Si O O O O O O O O O Si Si Si Si O Si O Si Hf O O O Hf Hf O O O O O O Hf Hf O O O O O O O O O O O O O O O Hf Hf O O Hf Hf O O Hf Hf O O O Hf O O Hf Hf Hf O Hf O O O O O Hf O O Hf Hf O Hf O O O O Hf Hf O O Hf Hf O O O O Pm Lu O Lu O O O Pm Lu Pm O O Pm O O Lu", "tags": "00010011011110000011101100110101000001010110010010111111110011111000000011221221212122212111122122222211211112222122112211212112221121111212111211111111111111111111", "positions_angstrom": [[3.497, 2.172, 6.184], [4.709, 10.22, 8.511], [0.591, 2.062, 8.546], [7.337, 2.504, 8.871], [2.102, 1.363, 6.194], [1.678, 7.81, 5.086], [0.805, 1.866, 10.14], [7.495, 4.257, 14.519], [9.574, 1.588, 8.202], [8.266, 0.84, 10.587], [7.088, 3.93, 9.507], [9.466, 5.195, 11.16], [5.758, 3.887, 10.44], [1.025, 2.388, 5.528], [9.637, 4.157, 6.277], [4.038, 8.484, 5.738], [7.383, 0.137, 8.153], [5.687, 0.768, 6.344], [5.153, 8.287, 10.316], [5.422, 5.256, 11.211], [9.602, 6.636, 10.465], [10.448, 8.305, 8.819], [4.345, 1.036, 9.369], [8.496, 4.307, 10.198], [1.365, 6.654, 7.466], [8.922, 6.267, 7.897], [7.765, 8.124, 9.431], [2.42, 7.858, 9.754], [2.509, 8.99, 5.844], [7.172, 8.507, 12.032], [2.26, 10.498, 5.319], [3.746, 1.015, 10.753], [4.19, 7.248, 8.115], [8.236, 1.189, 9.021], [9.948, 6.637, 5.551], [6.011, 10.142, 7.485], [7.526, 5.428, 5.857], [3.982, 7.338, 9.709], [5.747, 3.474, 6.258], [2.305, 6.351, 13.686], [4.978, 2.168, 6.798], [8.868, 6.425, 15.087], [0.416, 4.583, 11.364], [4.911, 2.234, 8.441], [9.001, 5.64, 6.405], [6.627, 6.252, 10.825], [5.216, 6.1, 6.219], [1.629, 1.094, 7.742], [0.899, 1.408, 11.735], [0.963, 3.523, 7.906], [2.463, 6.004, 15.271], [9.157, 7.342, 9.102], [6.727, 7.869, 10.679], [6.44, 3.617, 13.409], [8.874, 5.083, 14.187], [4.051, 5.976, 10.646], [0.989, 6.23, 16.031], [1.838, 2.342, 12.644], [6.573, 4.87, 8.311], [2.074, 9.091, 7.397], [5.48, 5.159, 17.883], [7.674, 0.61, 13.22], [1.156, -0.148, 11.993], [7.393, 2.909, 12.266], [8.25, 1.529, 12.058], [6.244, 4.941, 6.704], [4.938, 7.596, 6.746], [1.471, 7.997, 8.392], [6.199, 8.6, 7.019], [1.042, 6.544, 5.867], [1.518, 5.007, 5.584], [0.704, 3.779, 6.303], [9.098, 9.173, 19.52], [3.948, 2.657, 19.809], [5.636, 6.54, 21.884], [9.136, 4.017, 21.695], [5.71, 3.883, 19.412], [7.386, 5.425, 22.177], [7.382, 9.304, 23.63], [7.348, 10.413, 20.004], [5.636, 4.016, 21.693], [7.382, 5.102, 20.025], [2.136, 6.539, 21.886], [0.047, 1.938, 16.504], [3.886, 5.426, 22.176], [0.384, 0.177, 22.162], [7.389, 6.865, 23.697], [10.222, 4.177, 14.486], [9.135, 1.296, 21.876], [2.07, 5.071, 18.08], [9.654, 7.878, 17.422], [9.171, 0.166, 18.117], [3.885, 5.143, 19.991], [3.883, 9.305, 23.634], [3.886, 6.864, 23.7], [0.392, 5.254, 20.06], [5.633, 9.268, 21.681], [3.884, 4.051, 23.646], [9.136, 6.542, 21.875], [3.884, 1.609, 23.691], [9.136, 9.271, 21.679], [5.637, 8.014, 23.267], [3.841, 6.441, 18.358], [3.857, 0.95, 16.285], [2.136, 9.266, 21.68], [-0.286, 7.959, 15.489], [9.106, 4.063, 19.574], [0.245, 2.735, 19.455], [5.462, 2.472, 17.806], [0.385, 5.425, 22.175], [9.136, 8.013, 23.262], [0.386, 4.051, 23.647], [0.385, 1.608, 23.693], [7.642, 2.75, 19.075], [2.136, 8.014, 23.267], [2.135, 1.292, 21.875], [4.484, 9.247, 13.863], [3.859, 1.154, 18.375], [9.136, 2.758, 23.274], [5.635, 2.758, 23.273], [0.27, 7.944, 19.791], [0.539, 1.119, 18.278], [7.384, 4.051, 23.649], [1.428, 8.815, 14.896], [2.134, 4.015, 21.691], [3.879, 10.384, 20.024], [7.491, 8.006, 19.158], [3.884, 0.176, 22.161], [0.381, 6.864, 23.697], [5.635, 1.292, 21.878], [7.216, 1.084, 17.974], [2.203, 3.754, 19.612], [7.385, 1.609, 23.695], [2.145, 9.005, 19.638], [0.431, 10.454, 20.04], [9.63, 4.948, 17.797], [8.977, 9.285, 14.804], [0.384, 9.304, 23.633], [0.484, 6.528, 18.359], [7.385, 0.179, 22.161], [7.552, 1.244, 16.115], [3.876, 7.839, 19.939], [5.656, 8.971, 19.568], [2.135, 2.758, 23.271], [6.401, 8.299, 15.68], [5.52, 4.853, 12.774], [8.804, 5.469, 12.625], [2.573, 4.299, 15.283], [4.247, 9.079, 16.08], [0.718, 3.935, 16.53], [3.655, 6.652, 16.119], [4.36, 2.879, 15.879], [2.238, 2.487, 17.928], [9.84, 1.756, 12.419], [5.422, 2.677, 14.179], [9.328, 0.965, 14.852], [6.741, 9.298, 13.857], [2.493, 8.845, 12.936], [2.153, 10.361, 18.096], [2.16, 7.662, 18.093], [7.19, 6.855, 17.113], [5.551, 10.352, 18.047], [5.23, 7.812, 17.909], [1.469, 4.292, 13.076]]}, "notes_on_the_results": {"known_limit": "Where our DFT code holds a lanthanide's 4f shell in the core, it uses pslibrary's PAW files with an added f projector. That projector was set by agreement with VASP, so a repeat in VASP isn't wholly independent. "}, "run_times": ["melt and quench of 2 cells with the learned potential PET-MAD, 64 runs (164 atoms): 2,799 to 5,466 s each on 4 vCPUs (AMD EPYC, Intel Xeon).", "r²SCAN relaxation in our DFT code, 128 runs (164 atoms): 192 to 1,588 s each on 16 vCPUs (AMD EPYC, Intel Xeon).", "HSE06 single point in our DFT code, 4 runs (164 atoms): 889 to 1,066 s each on 16 vCPUs (Intel Xeon)."]}